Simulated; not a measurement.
{"formula": "Ba2Ga3Al5", "space_group": "Ibam", "property": "relaxed structure and formation energy", "method": {"name": "r²SCAN", "program": "dft", "known_error": "On alloys and other crystals with few anions or none in our tests, it missed measured formation enthalpies by 0.05 eV per atom and volumes by 1.5% on average. Its competing phases and elements may have used any of our builds. Put on one zero, their energies agreed within 0.13 meV per atom in nine of ten, but about one magnetic run in fifty ended in another state."}, "notes": ["A learned potential took the relaxation's first steps, and DFT finished it. No distortion of lower symmetry was looked for, except any that an order of spins or orbitals brings, so the crystal may be unstable against one.", "The hull is built from a list of measured and predicted phases of these elements, in the same method. Most of those were relaxed by a learned potential and then loosely by DFT, which in a few left the potential's cell as it was.", "The states at the Fermi level are averaged over about 0.1 eV.", "A label such as Ga1 counts that element's sites, in the structure's order.", "The formation energy is relative to bcc Ba, α-Ga and fcc Al.", "Our list of phases has no other structure of this formula, so none was compared."], "structure": {"cell": {"a": 11.081, "b": 12.853, "c": 6.415}, "sites": [["Ba", "8j", 0.2422, 0.1248, 0], ["Ga", "4a", 0, 0, 0.25], ["Ga", "8j", 0.1353, 0.3798, 0], ["Al", "4b", 0.5, 0, 0.25], ["Al", "8g", 0, 0.2623, 0.25], ["Al", "8j", 0.1252, 0.8721, 0]], "relaxed_in": "r²SCAN", "before_relaxation": {"source": "a calculated one from the Alexandria database", "space_group": "Ibam", "cell": {"a": 11.156, "b": 12.915, "c": 6.448}, "sites": [["Ba", "8j", 0.2438, 0.1249, 0], ["Ga", "4a", 0, 0, 0.25], ["Ga", "8j", 0.1359, 0.3792, 0], ["Al", "4b", 0.5, 0, 0.25], ["Al", "8g", 0, 0.2609, 0.25], ["Al", "8j", 0.1256, 0.8718, 0]]}}, "values": {"formation_energy_eV_per_atom": -0.394, "energy_above_hull_meV_per_atom": 6, "cohesive_energy_eV_per_atom": 3.45, "band_gap_eV": 0.0, "states_at_fermi_level_per_eV_per_atom": 0.23, "unenhanced_sommerfeld_coefficient_mJ_per_K2_per_mol_of_atoms": 0.55, "density_g_per_cm3": 4.5, "volume_Å3_per_atom": 22.84, "magnetic_order": "none", "dimensions_of_bonding": 3, "is_polar": false, "nearest_neighbours_Å": {"Ga–Al": 2.66, "Ba–Ga": 3.43}, "neighbours": {"Ba": "6 Ga (1 at 3.43, 3 at 3.48 and 2 at 3.51 Å) and 10 Al at 3.46 to 3.65 Å", "Ga1": "4 Al at 2.68 Å, 2 Ga at 3.21 Å and 4 Ba at 3.51 Å [2 more Al at 3.37 Å]", "Ga2": "5 Al (3 at 2.66 and 2 at 2.68 Å) and 4 Ba (1 at 3.43 and 3 at 3.48 Å)", "Al1": "4 Ga at 2.68 Å, 4 Al (2 at 3.05 and 2 at 3.21 Å) and 4 Ba at 3.65 Å [distorted cuboctahedron]", "Al2": "2 Ga at 2.66 Å, 5 Al (2 at 2.74, 1 at 3.05 and 2 at 3.21 Å) and 4 Ba (2 at 3.58 and 2 at 3.59 Å) [1 more Ga at 3.37 Å]", "Al3": "3 Ga (1 at 2.66 and 2 at 2.68 Å), 2 Al at 2.74 Å and 4 Ba (2 at 3.46 and 2 at 3.50 Å)"}, "lowest_mixture_of_other_formulas": [{"formula": "BaGaAl3", "space_group": "I4mm", "share_of_atoms": 0.5, "formation_energy_eV_per_atom": -0.362, "structure_is_from": "Alexandria"}, {"formula": "BaGa2Al2", "space_group": "I4/mmm", "share_of_atoms": 0.5, "formation_energy_eV_per_atom": -0.438, "structure_is_from": "the Materials Project"}], "energy_above_that_mixture_meV_per_atom": 6}, "notes_on_the_results": {"notes": ["The relaxed crystal is itself among the listed phases, one from Alexandria.", "No moments survive from a start with parallel spins.", "Its electrons could fill whole bands, but these overlap the next by at least 0.83 eV."]}, "run_times": {"relaxation_and_ground_state": ["The learned potential PET-MAD, first guess at the structure, which DFT may not use (20 atoms): 15 s on 4 vCPUs (AMD EPYC).", "r²SCAN single point, 2 runs (20 atoms): 16 s (96 k-points, light settings) and 18 s (24 k-points, spin-polarised) on 4 vCPUs (AMD EPYC).", "r²SCAN single point, 2 runs (20 atoms): 12 s (96 k-points, spin-polarised, light settings) and 15 s (256 k-points) on 16 vCPUs (AMD EPYC).", "r²SCAN relaxation, 2 runs (20 atoms): 19 s (96 k-points, 6 steps) and 26 s (256 k-points, 4 steps) on 16 vCPUs (AMD EPYC).", "r²SCAN single point with band energies, 3 runs (20 atoms, 96 k-points): from 12 s (bands at 23 k-points) to 21 s (bands at 108 k-points) on 16 vCPUs (AMD EPYC), summing to 51 s.", "Together these used 36 vCPU-minutes."]}}